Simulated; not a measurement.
{"formula": "Tl2ThTeO6", "space_group": "Fm-3m", "property": "band gap", "method": {"name": "HSE06, without phonons or spin–orbit coupling, but for the values that name the coupling", "program": "dft", "known_error": "In our tests on 150 semiconductors to which it gave 1 to 4 eV, HSE06 missed the measured gap by 0.3 eV on average, and was up to about 1 eV too narrow in ionic ones."}, "notes": ["The change that spin–orbit coupling makes to the gap is from HSE06 made self-consistent with it."], "values": {"band_gap_eV": 3.39, "gap_type": "direct", "valence_top_at": "X", "conduction_bottom_at": "X", "least_direct_gap_eV": 3.39, "band_gap_with_spin_orbit_eV": 3.35, "least_direct_gap_with_spin_orbit_eV": 3.35}, "structure": {"cell": {"a": 8.509}, "sites": [["Tl", "8c", 0.25, 0.25, 0.25], ["Th", "4a", 0, 0, 0], ["Te", "4b", 0.5, 0.5, 0.5], ["O", "24e", 0.2719, 0, 0]], "relaxed_in": "r²SCAN", "starting_structure": "a calculated one from the Alexandria database"}, "ground_state": {"method": "r²SCAN", "program": "dft", "energy_above_hull_meV_per_atom": 31, "band_gap_eV": 2.72, "band_gap_with_spin_orbit_eV": 2.69, "magnetic_order": "none"}, "run_times": {"this_property": ["HSE06 single point (10 atoms, 4×4×4 k-mesh): 14 s on 16 vCPUs (Intel Xeon).", "HSE06 single point with band energies (10 atoms, 3×3×3 k-mesh, bands at 1 k-point): 7 s on 16 vCPUs (Intel Xeon).", "HSE06+SOC single point with band energies (10 atoms, 3×3×3 k-mesh, bands at 1 k-point): 59 s on 16 vCPUs (Intel Xeon).", "Together these used 21 vCPU-minutes."]}}